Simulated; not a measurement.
{"formula": "C18H15N3O4", "space_group": "P-1", "property": "band gap", "method": {"name": "HSE06, without phonons or spin–orbit coupling, but for the values that name the coupling", "program": "dft", "known_error": ""}, "notes": ["Coordinates of k are in the reciprocal axes of the conventional cell."], "values": {"band_gap_eV": 3.42, "gap_type": "direct", "valence_top_at": "zone-boundary point k = (0, 0.5, 0.5)", "conduction_bottom_at": "zone-boundary point k = (0, 0.5, 0.5)", "least_direct_gap_eV": 3.42, "band_gap_with_spin_orbit_eV": 3.42}, "structure": {"cell": {"a": 8.423, "b": 9.639, "c": 9.944, "alpha": 80.15, "beta": 68.23, "gamma": 81.57}, "sites": [["C", "2i", -0.0038, 0.2895, 0.3506], ["C", "2i", 0.1209, 0.6079, 0.7062], ["C", "2i", 0.1322, 0.614, 0.841], ["C", "2i", 0.1558, 0.0679, 0.3324], ["C", "2i", 0.1779, 0.6343, 0.2392], ["C", "2i", 0.1746, 0.092, 0.8437], ["C", "2i", 0.2196, 0.5045, 0.6199], ["C", "2i", 0.2382, 0.5114, 0.8925], ["C", "2i", 0.25, 0.5093, 0.0384], ["C", "2i", 0.23, 0.047, 0.961], ["C", "2i", 0.2367, 0.0203, 0.7222], ["C", "2i", 0.3303, 0.4068, 0.6697], ["C", "2i", 0.3363, 0.4071, 0.8079], ["C", "2i", 0.345, 0.9272, 0.9576], ["C", "2i", 0.3547, 0.901, 0.717], ["C", "2i", 0.4059, 0.8538, 0.8371], ["C", "2i", 0.4411, 0.2743, 0.4523], ["C", "2i", 0.422, 0.8269, 0.5885], ["H", "2i", 0.0583, 0.6965, 0.9058], ["H", "2i", 0.0828, 0.184, 0.8478], ["H", "2i", 0.1156, 0.0561, 0.4503], ["H", "2i", 0.106, 0.7335, 0.272], ["H", "2i", 0.1204, 0.5468, 0.3192], ["H", "2i", 0.1458, 0.9706, 0.2959], ["H", "2i", 0.2087, 0.5034, 0.5151], ["H", "2i", 0.1821, 0.1049, 0.0544], ["H", "2i", 0.1961, 0.0568, 0.6298], ["H", "2i", 0.2874, 0.0966, 0.2839], ["H", "2i", 0.3112, 0.635, 0.2281], ["H", "2i", 0.3454, 0.3187, 0.4053], ["H", "2i", 0.4157, 0.3268, 0.8499], ["H", "2i", 0.3875, 0.8906, 0.0492], ["H", "2i", 0.5076, 0.2412, 0.1627], ["O", "2i", 0.0426, 0.3093, 0.4475], ["O", "2i", 0.0438, 0.1745, 0.283], ["O", "2i", 0.1668, 0.624, 0.1003], ["O", "2i", 0.3259, 0.4147, 0.0948], ["N", "2i", 0.3491, 0.85, 0.4836], ["N", "2i", 0.4393, 0.3067, 0.5803], ["N", "2i", 0.4313, 0.7701, 0.3826]], "relaxed_in": "r²SCAN+rVV10", "starting_structure": "a measured one from the Crystallography Open Database"}, "ground_state": {"method": "r²SCAN+rVV10", "program": "dft", "energy_above_hull_meV_per_atom": 252, "band_gap_eV": 2.73, "magnetic_order": "none"}, "notes_on_the_results": {"notes": ["The conduction bands are as low at the zone-boundary point k = (0, 0, 0.5), to within 0.01 eV.", "Spin–orbit coupling doesn't change the gap in r²SCAN on this structure, and so is taken not to change HSE06's.", "The remaining notes are on the crystal's structure and ground state.", "Its volume ends 7% smaller than in the measured structure from which it began. The calculation leaves out thermal and zero-point expansion."]}, "run_times": {"this_property": ["HSE06 single point with band energies (80 atoms, 12 k-points, bands at 6 k-points): 54 s on 32 vCPUs (Intel Xeon).", "r²SCAN single point, 2 runs (80 atoms): 7 s (18 k-points) and 34 s (64 k-points) on 16 vCPUs.", "r²SCAN single point with band energies, 2 runs (80 atoms, 18 k-points): 23 s (bands at 15 k-points) and 47 s (bands at 68 k-points) on 16 vCPUs (Intel Xeon).", "r²SCAN+SOC single point with band energies (80 atoms, 18 k-points, with a search for the band edges over many further k-points): 60 s on 16 vCPUs (Intel Xeon).", "Together these used 74 vCPU-minutes.", "Of these, the runs added for a study of the band edges with spin–orbit coupling (methods run: r²SCAN, r²SCAN+SOC) used 46 vCPU-minutes.", "A calculation may also rest on runs that weren't added for it."]}}